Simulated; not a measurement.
{"series": "on β-Si₃N₄(0001) with 6.0 NH₂ and 6.0 NH per nm²: first MCl₅ binds at N–H and loses Cl as HCl; and in this step NH₃ replaces the grafted group's Cl with NH₂, releasing HCl", "what_changes": "the central atom M", "about": "These values are gathered from the members' own records, and the series may have further members that aren't given here. A pair of members is compared in the methods that have both. The methods disagree on it if two put it in opposite orders, each by more than any stated margin, and it's otherwise too close to tell if one is within that margin. Signs are counted likewise. A percentage is null where the mean size is within the margin. Agreement between methods doesn't show that they're right.", "quantities": [{"quantity": "the barrier from the lowest earlier minimum on the surface to the saddle, in eV", "methods_and_checks": ["Plane-wave PAW DFT on slabs in the DFT code, with no zero-point terms. A learned potential proposed the structures, r²SCAN+rVV10 converged them, and any other method is a single point on those. This sort of step missed our check against measurements. Against 4 measured apparent activation energies, of silanes with silica's OH and of water with Al–CH₃, with zero-point terms added, r²SCAN+rVV10 was off by 0.27 eV on average (31% of their mean size), and too low in 2. On the same structures the error was 0.26 eV (30%) in HSE06-D3(BJ), 0.28 eV (33%) in rev-vdW-DF2, 0.48 eV (56%) in RPBE. Of 5 differences over 0.3 eV between those cases, r²SCAN+rVV10 had the right sign in 3, and was off by 0.45 eV (55%) on average. One reference was measured in supercritical CO₂, and one is our slope through two measured rates. No barrier of a metal precursor, or on a nitride, was checked. As a rough test of energies, one molecule's ligand exchanges in r²SCAN+rVV10 released this share of a whole cycle's measured heat, which includes the film's condensation: 72% for Al₂O₃. RPBE has no dispersion term, so can put a state that dispersion binds, as it does a large adsorbed molecule, far too high. The methods' agreement is therefore also counted without it."], "members": [{"member": "Mo", "note": "Its own record lists a doubt.", "r²SCAN+rVV10": 1.37, "HSE06-D3(BJ)": 1.33, "rev-vdW-DF2": 1.29, "RPBE": 1.09, "ωB97M-V": 1.38}, {"member": "Ta", "note": "Its own record lists a doubt. Its saddle is very loose, or another motion's.", "r²SCAN+rVV10": 1.17, "HSE06-D3(BJ)": 1.13, "rev-vdW-DF2": 1.07, "RPBE": 1.1, "ωB97M-V": 1.3}, {"member": "W", "r²SCAN+rVV10": 1.17, "HSE06-D3(BJ)": 1.15, "rev-vdW-DF2": 1.09, "RPBE": 1.02, "ωB97M-V": 1.34}], "agreement": {"margin": 0.03, "all methods but RPBE": {"on_each_member's_sign": {"agree": 3, "disagree": 0}, "on_each_pair's_order": {"agree": 2, "disagree": 0, "too_close_to_tell": 1}}, "all methods": {"on_each_member's_sign": {"agree": 3, "disagree": 0}, "on_each_pair's_order": {"agree": 1, "disagree": 1, "too_close_to_tell": 1}}, "HSE06-D3(BJ) against r²SCAN+rVV10": {"on_each_member's_sign": {"agree": 3, "disagree": 0}, "on_each_pair's_order": {"agree": 2, "disagree": 0, "too_close_to_tell": 1}, "mean_difference": -0.0333, "mean_absolute_difference_as_percent_of_the_mean_size": 2.7, "mean_absolute_difference_in_changes_between_members_as_percent_of_their_mean_size": 10.0}, "rev-vdW-DF2 against r²SCAN+rVV10": {"on_each_member's_sign": {"agree": 3, "disagree": 0}, "on_each_pair's_order": {"agree": 2, "disagree": 0, "too_close_to_tell": 1}, "mean_difference": -0.0867, "mean_absolute_difference_as_percent_of_the_mean_size": 7.0, "mean_absolute_difference_in_changes_between_members_as_percent_of_their_mean_size": 10.0}, "ωB97M-V against r²SCAN+rVV10": {"on_each_member's_sign": {"agree": 3, "disagree": 0}, "on_each_pair's_order": {"agree": 2, "disagree": 0, "too_close_to_tell": 1}, "mean_difference": 0.103, "mean_absolute_difference_as_percent_of_the_mean_size": 8.4, "mean_absolute_difference_in_changes_between_members_as_percent_of_their_mean_size": 80.0}, "RPBE against r²SCAN+rVV10": {"on_each_member's_sign": {"agree": 3, "disagree": 0}, "on_each_pair's_order": {"agree": 1, "disagree": 0, "too_close_to_tell": 2}, "mean_difference": -0.167, "mean_absolute_difference_as_percent_of_the_mean_size": 13.5, "mean_absolute_difference_in_changes_between_members_as_percent_of_their_mean_size": 105.0}}}, {"quantity": "the largest rise on the whole way from the reactants to the products, any desorption included, in eV", "methods_and_checks": ["Plane-wave PAW DFT on slabs in the DFT code, with no zero-point terms. A learned potential proposed the structures, r²SCAN+rVV10 converged them, and any other method is a single point on those. This sort of step missed our check against measurements. Against 4 measured apparent activation energies, of silanes with silica's OH and of water with Al–CH₃, with zero-point terms added, r²SCAN+rVV10 was off by 0.27 eV on average (31% of their mean size), and too low in 2. On the same structures the error was 0.26 eV (30%) in HSE06-D3(BJ), 0.28 eV (33%) in rev-vdW-DF2, 0.48 eV (56%) in RPBE. Of 5 differences over 0.3 eV between those cases, r²SCAN+rVV10 had the right sign in 3, and was off by 0.45 eV (55%) on average. One reference was measured in supercritical CO₂, and one is our slope through two measured rates. No barrier of a metal precursor, or on a nitride, was checked. As a rough test of energies, one molecule's ligand exchanges in r²SCAN+rVV10 released this share of a whole cycle's measured heat, which includes the film's condensation: 72% for Al₂O₃. RPBE has no dispersion term, so can put a state that dispersion binds, as it does a large adsorbed molecule, far too high. The methods' agreement is therefore also counted without it."], "members": [{"member": "Mo", "note": "Its own record lists a doubt.", "r²SCAN+rVV10": 1.59, "HSE06-D3(BJ)": 1.55, "rev-vdW-DF2": 1.45, "RPBE": 1.09, "ωB97M-V": 1.59}, {"member": "Ta", "note": "Its own record lists a doubt.", "r²SCAN+rVV10": 1.85, "HSE06-D3(BJ)": 1.82, "rev-vdW-DF2": 1.71, "RPBE": 1.28, "ωB97M-V": 1.84}, {"member": "W", "r²SCAN+rVV10": 1.72, "HSE06-D3(BJ)": 1.68, "rev-vdW-DF2": 1.57, "RPBE": 1.09, "ωB97M-V": 1.74}], "agreement": {"margin": 0.03, "all methods but RPBE": {"on_each_member's_sign": {"agree": 3, "disagree": 0}, "on_each_pair's_order": {"agree": 3, "disagree": 0}}, "all methods": {"on_each_member's_sign": {"agree": 3, "disagree": 0}, "on_each_pair's_order": {"agree": 2, "disagree": 0, "too_close_to_tell": 1}}, "HSE06-D3(BJ) against r²SCAN+rVV10": {"on_each_member's_sign": {"agree": 3, "disagree": 0}, "on_each_pair's_order": {"agree": 3, "disagree": 0}, "mean_difference": -0.0367, "mean_absolute_difference_as_percent_of_the_mean_size": 2.1, "mean_absolute_difference_in_changes_between_members_as_percent_of_their_mean_size": 3.8}, "rev-vdW-DF2 against r²SCAN+rVV10": {"on_each_member's_sign": {"agree": 3, "disagree": 0}, "on_each_pair's_order": {"agree": 3, "disagree": 0}, "mean_difference": -0.143, "mean_absolute_difference_as_percent_of_the_mean_size": 8.3, "mean_absolute_difference_in_changes_between_members_as_percent_of_their_mean_size": 3.8}, "ωB97M-V against r²SCAN+rVV10": {"on_each_member's_sign": {"agree": 3, "disagree": 0}, "on_each_pair's_order": {"agree": 3, "disagree": 0}, "mean_difference": 0.00333, "mean_absolute_difference_as_percent_of_the_mean_size": 0.6, "mean_absolute_difference_in_changes_between_members_as_percent_of_their_mean_size": 11.5}, "RPBE against r²SCAN+rVV10": {"on_each_member's_sign": {"agree": 3, "disagree": 0}, "on_each_pair's_order": {"agree": 2, "disagree": 0, "too_close_to_tell": 1}, "mean_difference": -0.567, "mean_absolute_difference_as_percent_of_the_mean_size": 32.9, "mean_absolute_difference_in_changes_between_members_as_percent_of_their_mean_size": 50.0}}}, {"quantity": "the saddle's energy from the gas, in eV", "methods_and_checks": ["Plane-wave PAW DFT on slabs in the DFT code, with no zero-point terms. A learned potential proposed the structures, r²SCAN+rVV10 converged them, and any other method is a single point on those. This sort of step missed our check against measurements. Against 4 measured apparent activation energies, of silanes with silica's OH and of water with Al–CH₃, with zero-point terms added, r²SCAN+rVV10 was off by 0.27 eV on average (31% of their mean size), and too low in 2. On the same structures the error was 0.26 eV (30%) in HSE06-D3(BJ), 0.28 eV (33%) in rev-vdW-DF2, 0.48 eV (56%) in RPBE. Of 5 differences over 0.3 eV between those cases, r²SCAN+rVV10 had the right sign in 3, and was off by 0.45 eV (55%) on average. One reference was measured in supercritical CO₂, and one is our slope through two measured rates. No barrier of a metal precursor, or on a nitride, was checked. As a rough test of energies, one molecule's ligand exchanges in r²SCAN+rVV10 released this share of a whole cycle's measured heat, which includes the film's condensation: 72% for Al₂O₃. RPBE has no dispersion term, so can put a state that dispersion binds, as it does a large adsorbed molecule, far too high. The methods' agreement is therefore also counted without it."], "members": [{"member": "Mo", "note": "Its own record lists a doubt.", "r²SCAN+rVV10": 0.46, "HSE06-D3(BJ)": 0.49, "rev-vdW-DF2": 0.48, "RPBE": 0.74, "ωB97M-V": 0.47}, {"member": "Ta", "note": "Its own record lists a doubt. Its saddle is very loose, or another motion's.", "r²SCAN+rVV10": 0.25, "HSE06-D3(BJ)": 0.27, "rev-vdW-DF2": 0.26, "RPBE": 0.7, "ωB97M-V": 0.36}, {"member": "W", "r²SCAN+rVV10": 0.19, "HSE06-D3(BJ)": 0.23, "rev-vdW-DF2": 0.21, "RPBE": 0.6, "ωB97M-V": 0.34}], "agreement": {"margin": 0.03, "all methods but RPBE": {"on_each_member's_sign": {"agree": 3, "disagree": 0}, "on_each_pair's_order": {"agree": 2, "disagree": 0, "too_close_to_tell": 1}}, "all methods": {"on_each_member's_sign": {"agree": 3, "disagree": 0}, "on_each_pair's_order": {"agree": 2, "disagree": 0, "too_close_to_tell": 1}}, "HSE06-D3(BJ) against r²SCAN+rVV10": {"on_each_member's_sign": {"agree": 3, "disagree": 0}, "on_each_pair's_order": {"agree": 3, "disagree": 0}, "mean_difference": 0.03, "mean_absolute_difference_as_percent_of_the_mean_size": 10.0, "mean_absolute_difference_in_changes_between_members_as_percent_of_their_mean_size": 7.4}, "rev-vdW-DF2 against r²SCAN+rVV10": {"on_each_member's_sign": {"agree": 3, "disagree": 0}, "on_each_pair's_order": {"agree": 3, "disagree": 0}, "mean_difference": 0.0167, "mean_absolute_difference_as_percent_of_the_mean_size": 5.6, "mean_absolute_difference_in_changes_between_members_as_percent_of_their_mean_size": 3.7}, "ωB97M-V against r²SCAN+rVV10": {"on_each_member's_sign": {"agree": 3, "disagree": 0}, "on_each_pair's_order": {"agree": 2, "disagree": 0, "too_close_to_tell": 1}, "mean_difference": 0.09, "mean_absolute_difference_as_percent_of_the_mean_size": 30.0, "mean_absolute_difference_in_changes_between_members_as_percent_of_their_mean_size": 51.9}, "RPBE against r²SCAN+rVV10": {"on_each_member's_sign": {"agree": 3, "disagree": 0}, "on_each_pair's_order": {"agree": 3, "disagree": 0}, "mean_difference": 0.38, "mean_absolute_difference_as_percent_of_the_mean_size": 126.7, "mean_absolute_difference_in_changes_between_members_as_percent_of_their_mean_size": 63.0}}}, {"quantity": "the adsorption energy, in eV", "methods_and_checks": ["Plane-wave PAW DFT on slabs in the DFT code, with no zero-point terms. A learned potential proposed the structures, r²SCAN+rVV10 converged them, and any other method is a single point on those. This sort of step missed our check against measurements. Against 4 measured apparent activation energies, of silanes with silica's OH and of water with Al–CH₃, with zero-point terms added, r²SCAN+rVV10 was off by 0.27 eV on average (31% of their mean size), and too low in 2. On the same structures the error was 0.26 eV (30%) in HSE06-D3(BJ), 0.28 eV (33%) in rev-vdW-DF2, 0.48 eV (56%) in RPBE. Of 5 differences over 0.3 eV between those cases, r²SCAN+rVV10 had the right sign in 3, and was off by 0.45 eV (55%) on average. One reference was measured in supercritical CO₂, and one is our slope through two measured rates. No barrier of a metal precursor, or on a nitride, was checked. As a rough test of energies, one molecule's ligand exchanges in r²SCAN+rVV10 released this share of a whole cycle's measured heat, which includes the film's condensation: 72% for Al₂O₃. RPBE has no dispersion term, so can put a state that dispersion binds, as it does a large adsorbed molecule, far too high. The methods' agreement is therefore also counted without it."], "members": [{"member": "Mo", "note": "Its own record lists a doubt.", "r²SCAN+rVV10": -0.91, "HSE06-D3(BJ)": -0.83, "rev-vdW-DF2": -0.8, "RPBE": -0.36, "ωB97M-V": -0.91}, {"member": "Ta", "note": "Its own record lists a doubt.", "r²SCAN+rVV10": -0.92, "HSE06-D3(BJ)": -0.86, "rev-vdW-DF2": -0.81, "RPBE": -0.39, "ωB97M-V": -0.94}, {"member": "W", "r²SCAN+rVV10": -0.99, "HSE06-D3(BJ)": -0.92, "rev-vdW-DF2": -0.88, "RPBE": -0.42, "ωB97M-V": -1.0}], "agreement": {"margin": 0.03, "all methods but RPBE": {"on_each_member's_sign": {"agree": 3, "disagree": 0}, "on_each_pair's_order": {"agree": 2, "disagree": 0, "too_close_to_tell": 1}}, "all methods": {"on_each_member's_sign": {"agree": 3, "disagree": 0}, "on_each_pair's_order": {"agree": 1, "disagree": 0, "too_close_to_tell": 2}}, "HSE06-D3(BJ) against r²SCAN+rVV10": {"on_each_member's_sign": {"agree": 3, "disagree": 0}, "on_each_pair's_order": {"agree": 2, "disagree": 0, "too_close_to_tell": 1}, "mean_difference": 0.07, "mean_absolute_difference_as_percent_of_the_mean_size": 7.4, "mean_absolute_difference_in_changes_between_members_as_percent_of_their_mean_size": 25.0}, "rev-vdW-DF2 against r²SCAN+rVV10": {"on_each_member's_sign": {"agree": 3, "disagree": 0}, "on_each_pair's_order": {"agree": 2, "disagree": 0, "too_close_to_tell": 1}, "mean_difference": 0.11, "mean_absolute_difference_as_percent_of_the_mean_size": 11.7, "mean_absolute_difference_in_changes_between_members_as_percent_of_their_mean_size": 0.0}, "ωB97M-V against r²SCAN+rVV10": {"on_each_member's_sign": {"agree": 3, "disagree": 0}, "on_each_pair's_order": {"agree": 2, "disagree": 0, "too_close_to_tell": 1}, "mean_difference": -0.01, "mean_absolute_difference_as_percent_of_the_mean_size": 1.1, "mean_absolute_difference_in_changes_between_members_as_percent_of_their_mean_size": 25.0}, "RPBE against r²SCAN+rVV10": {"on_each_member's_sign": {"agree": 3, "disagree": 0}, "on_each_pair's_order": {"agree": 1, "disagree": 0, "too_close_to_tell": 2}, "mean_difference": 0.55, "mean_absolute_difference_as_percent_of_the_mean_size": 58.5, "mean_absolute_difference_in_changes_between_members_as_percent_of_their_mean_size": 50.0}}}, {"quantity": "the reaction energy, in eV", "methods_and_checks": ["Plane-wave PAW DFT on slabs in the DFT code, with no zero-point terms. A learned potential proposed the structures, r²SCAN+rVV10 converged them, and any other method is a single point on those. This sort of step missed our check against measurements. Against 4 measured apparent activation energies, of silanes with silica's OH and of water with Al–CH₃, with zero-point terms added, r²SCAN+rVV10 was off by 0.27 eV on average (31% of their mean size), and too low in 2. On the same structures the error was 0.26 eV (30%) in HSE06-D3(BJ), 0.28 eV (33%) in rev-vdW-DF2, 0.48 eV (56%) in RPBE. Of 5 differences over 0.3 eV between those cases, r²SCAN+rVV10 had the right sign in 3, and was off by 0.45 eV (55%) on average. One reference was measured in supercritical CO₂, and one is our slope through two measured rates. No barrier of a metal precursor, or on a nitride, was checked. As a rough test of energies, one molecule's ligand exchanges in r²SCAN+rVV10 released this share of a whole cycle's measured heat, which includes the film's condensation: 72% for Al₂O₃. RPBE has no dispersion term, so can put a state that dispersion binds, as it does a large adsorbed molecule, far too high. The methods' agreement is therefore also counted without it."], "members": [{"member": "Mo", "note": "Its own record lists a doubt.", "r²SCAN+rVV10": 0.69, "HSE06-D3(BJ)": 0.71, "rev-vdW-DF2": 0.65, "RPBE": 0.63, "ωB97M-V": 0.68}, {"member": "Ta", "note": "Its own record lists a doubt.", "r²SCAN+rVV10": 0.88, "HSE06-D3(BJ)": 0.91, "rev-vdW-DF2": 0.85, "RPBE": 0.84, "ωB97M-V": 0.85}, {"member": "W", "r²SCAN+rVV10": 0.59, "HSE06-D3(BJ)": 0.62, "rev-vdW-DF2": 0.55, "RPBE": 0.54, "ωB97M-V": 0.57}], "agreement": {"margin": 0.03, "all methods but RPBE": {"on_each_member's_sign": {"agree": 3, "disagree": 0}, "on_each_pair's_order": {"agree": 3, "disagree": 0}}, "all methods": {"on_each_member's_sign": {"agree": 3, "disagree": 0}, "on_each_pair's_order": {"agree": 3, "disagree": 0}}, "HSE06-D3(BJ) against r²SCAN+rVV10": {"on_each_member's_sign": {"agree": 3, "disagree": 0}, "on_each_pair's_order": {"agree": 3, "disagree": 0}, "mean_difference": 0.0267, "mean_absolute_difference_as_percent_of_the_mean_size": 3.7, "mean_absolute_difference_in_changes_between_members_as_percent_of_their_mean_size": 3.4}, "rev-vdW-DF2 against r²SCAN+rVV10": {"on_each_member's_sign": {"agree": 3, "disagree": 0}, "on_each_pair's_order": {"agree": 3, "disagree": 0}, "mean_difference": -0.0367, "mean_absolute_difference_as_percent_of_the_mean_size": 5.1, "mean_absolute_difference_in_changes_between_members_as_percent_of_their_mean_size": 3.4}, "ωB97M-V against r²SCAN+rVV10": {"on_each_member's_sign": {"agree": 3, "disagree": 0}, "on_each_pair's_order": {"agree": 3, "disagree": 0}, "mean_difference": -0.02, "mean_absolute_difference_as_percent_of_the_mean_size": 2.8, "mean_absolute_difference_in_changes_between_members_as_percent_of_their_mean_size": 6.9}, "RPBE against r²SCAN+rVV10": {"on_each_member's_sign": {"agree": 3, "disagree": 0}, "on_each_pair's_order": {"agree": 3, "disagree": 0}, "mean_difference": -0.05, "mean_absolute_difference_as_percent_of_the_mean_size": 6.9, "mean_absolute_difference_in_changes_between_members_as_percent_of_their_mean_size": 6.9}}}]}